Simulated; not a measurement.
{"formula": "Hf4Co2In4Sn", "space_group": "P2/m", "property": "magnetic ordering temperature, exchange couplings and magnons", "method": {"name": "r²SCAN linear response, with a classical Monte Carlo", "program": "The DFT code and UppASD 6.0.2"}, "notes": ["The spins are turned slightly, with all the electrons free to relax, and the energy is mapped on E = −Σ J e·e over pairs of unit vectors, so a positive J favours parallel spins.", "The model leaves out anisotropy, which can hold a collinear order against a small gain.", "The Curie–Weiss temperature is much rougher than an ordering temperature, and can have the wrong sign where couplings compete.", "A coupling's neighbours are the number of such pairs that an atom of its first site has, on average.", "The values leave out spin–orbit coupling.", "The remaining notes are on the crystal's structure and ground state.", "r²SCAN puts the magnetic metals Cr, Fe and Co too low in energy beside many of their compounds, so one that has been made can seem unstable, most of all where that element is among its competing phases.", "r²SCAN can give a metal moments that are too large, or that the real one lacks, and can choose the wrong order."], "caution": "Some of these results are doubtful; see the notes after them.", "values": {"neel_temperature_K": 129, "mean_field_temperature_K": 436, "curie_weiss_temperature_K": 71, "model_keeps_the_order": false, "magnon_bandwidth_meV": null, "mean_spins_with_what_they_induce_μB": {"Co": 0.78}, "chief_couplings": [{"pair": "Co–Co", "distance_Å": 2.62, "neighbours": 1, "spins": "opposed", "J_meV": -27.3}, {"pair": "Co–Co", "distance_Å": 3.22, "neighbours": 2, "spins": "parallel", "J_meV": 30.7}, {"pair": "Co–Co", "distance_Å": 4.15, "neighbours": 2, "spins": "opposed", "J_meV": -8.6}, {"pair": "Co–Co", "distance_Å": 6.44, "neighbours": 2, "spins": "parallel", "J_meV": 5.7}, {"pair": "Co–Co", "distance_Å": 6.9, "neighbours": 1, "spins": "opposed", "J_meV": -2.1}, {"pair": "Co–Co", "distance_Å": 9.66, "neighbours": 2, "spins": "parallel", "J_meV": -2.5}, {"pair": "Co–Co", "distance_Å": 11.72, "neighbours": 4, "spins": "parallel", "J_meV": -0.38}]}, "structure": {"cell": {"a": 7.439, "b": 3.221, "c": 9.156, "beta": 95.12}, "sites": [["Hf", "2m", 0.3099, 0, 0.1527], ["Hf", "2m", 0.3008, 0, 0.5607], ["Co", "2n", 0.423, 0.5, 0.3658], ["In", "2n", 0.0379, 0.5, 0.3351], ["In", "2n", 0.3465, 0.5, 0.856], ["Sn", "1b", 0, 0.5, 0]], "relaxed_in": "r²SCAN", "starting_structure": "a calculated one, made by putting other elements into a structure from the Materials Project or the Crystallography Open Database and relaxing it with the learned potential PET-OMat"}, "ground_state": {"method": "r²SCAN", "program": "dft", "energy_above_hull_meV_per_atom": 15, "magnetic_order": "antiferromagnetic"}, "notes_on_the_results": {"notes": ["In this calculation it is a metal.", "All of one atom's couplings add up to: Co +112 meV. In such a sum each counts as positive where it favours this order. The model fades them out between 12 and 24 Å, and each sum is of the faded ones, though the chief couplings are given whole. In the model, parallel spins lie 47 meV per spin above this order, with the structure held.", "Cooled in UppASD, the model ends in another collinear order, 0.45 meV per spin below this order. That gain is 0.8% of the cooled state's energy. In that state the Co–Co pairs at 11.27 Å that are parallel in this order have a mean cosine of −1.00, and the Co–Co pairs at 11.72 Å that are parallel in this order have a mean cosine of −1.00.", "In a classical Monte Carlo (UppASD) the cooled state orders at 129 K, against 436 K in mean field. That state isn't the collinear order that was calculated, but is nearly level with it and has no net moment either, so its temperatures are taken for the crystal's. Moments this small change their size as they turn, which the model leaves out, so the temperatures may be wrong by a factor of two or more.", "The response is on a k-mesh of 400 points, with a smearing of 0.1 eV.", "A metal's distant couplings converge slowly. In our test on 142 metals of up to 16 atoms, by the force theorem, a k-mesh 1.5 times as fine, with the couplings faded out by 36 Å, changed the mean-field temperature by a median 1%. It changed those stiffnesses and magnon speeds that we would give as values by a median 3%, and one in ten by over 14%, and it reversed the order's stability against small turns in 9 of the metals."]}, "run_times": {"this_property": ["r²SCAN single point (11 atoms, 72 k-points, spin-polarised, light settings): 32 s on 4 vCPUs (AMD EPYC).", "r²SCAN single point with exchange couplings (11 atoms, 400 k-points, spin-polarised): 6.2 min on 16 vCPUs (Intel Xeon).", "UppASD, classical Heisenberg Monte Carlo temperature scan with the model's ground state (2 spins and 524 couplings per cell, supercells of some thousands of spins): 5.3 min on 2 vCPUs (AMD EPYC).", "Together these used 1.9 vCPU-hours."]}}